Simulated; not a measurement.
{"formula": "RbPuSnI6", "space_group": "P312", "property": "magnetic ordering temperature, exchange couplings and magnons", "method": {"name": "r²SCAN+U (U = 1 eV on Pu) fit to collinear orders' energies, with a classical Monte Carlo", "program": "The DFT code and UppASD 6.0.2", "known_error": "Our tests had too few crystals with such spins to give its error."}, "notes": ["These values belong to the calculated collinear order, which may well not be the real one, and another order would have others.", "The couplings are from the energies of collinear orders, with the relaxed crystal held. 10 runs were made, in cells of up to 36 atoms. The k-meshes have 6 to 12 points. The order's distortion, which is averaged out of the structure, is left out of these runs too. It lowers the calculated order, so the model can understate that order's stability and its ordering temperature.", "The Curie–Weiss temperature is much rougher than an ordering temperature, and can have the wrong sign where couplings compete.", "With the same couplings, quantum spins S would have mean-field and Curie–Weiss temperatures (S + 1)/S times as large as these classical ones.", "With a U the couplings and magnons may still be too strong. Classical spins order too low, which can hide that in the temperature.", "The remaining notes are on the crystal's structure and ground state.", "r²SCAN+U can choose the wrong magnetic order, or give one to a crystal that really has none."], "caution": "Some of these results are doubtful; see the notes after them.", "values": {"curie_temperature_K": null}, "structure": {"cell": {"a": 8.139, "c": 7.871}, "sites": [["Rb", "1a", 0, 0, 0], ["Pu", "1d", "1/3", "2/3", 0.5], ["Sn", "1f", "2/3", "1/3", 0.5], ["I", "6l", 0.0061, 0.3725, 0.2698]], "relaxed_in": "r²SCAN+U (U = 1 eV on Pu)", "starting_structure": "a calculated one from the Alexandria database"}, "ground_state": {"method": "r²SCAN+U", "program": "dft", "energy_above_hull_meV_per_atom": 10, "magnetic_order": "ferromagnetic", "kind_of_order_is_decided_in_this_method": false}, "notes_on_the_results": {"notes": ["The fit is too poor for any of the figures below to be given as a value. Such a misfit comes from couplings of more than two spins, from orbitals that are filled differently in different orders, or from longer couplings than could be fitted.", "They are fitted to E = −Σ J e·e over pairs of unit vectors, so a positive J favours parallel spins. There are 2 couplings, out to 8.1 Å, which take in those of longer bonds. Of the couplings, 1 is too small to tell from none, and taken as none. The fit misses the energies by 0.01 meV per spin, where those energies span 0.06 meV per spin. The spins are Pu 5.0 μB, by the orders' net moments. Spin–orbit coupling is left out, and the functional describes the f moments of Pu badly, so what follows may be far from the truth.", "The chief couplings in meV, each with the first atom's number of such neighbours: Pu–Pu −0.01 (6 at 8.14 Å).", "All of one atom's couplings add up to: Pu −0.07 meV.", "Cooled in UppASD, the model ends in a spiral or canted state, 0.05 meV per spin below this order. In that state the Pu–Pu pairs at 8.14 Å that are parallel in this order have a mean cosine of −0.50.", "In a classical Monte Carlo (UppASD) the cooled state orders at 0.04 K, against 0.13 K in mean field. That state isn't the collinear order that was calculated. In one direction its order has next to no stiffness, since its layers or chains are hardly coupled or since couplings cancel, and a lone layer or chain of such spins never quite orders. So the Monte Carlo's figure is only an estimate: the temperature at which the order spreads across the finite sample that was simulated, or across one of its layers. Whether and where the real crystal orders would depend on its anisotropy and on quantum fluctuations, which are left out. The Curie–Weiss temperature is −0.26 K for these classical spins.", "The remaining notes are on the crystal's structure and ground state.", "The ground state's moments on plutonium are the spins alone, without the orbital moments that spin–orbit coupling brings. The real moments on plutonium, and their order, may be quite different, or they may vanish.", "The magnetic order is undecided, since the lowest states are too close to rank with confidence. The spins lie 7.9 Å or more apart and hardly couple, so they would be paramagnetic at all but the lowest temperatures.", "The gap depends on the order: in r²SCAN+U and on the same k-points, another state, with opposed spins and no net moment, has a gap that is 0.05 eV wider.", "An order of the f orbitals strains the crystal by up to 0.2% and shifts atoms by up to 0.03 Å, which is averaged out in the structure that is given."]}, "run_times": {"this_property": ["r²SCAN+U single point, 6 runs (18 atoms, 12 k-points, spin-polarised): 2.8 to 6.2 min each on 4 vCPUs (Intel Xeon), summing to 26 min.", "r²SCAN+U single point, 4 runs (36 atoms, spin-polarised): from 1.8 min (6 k-points) to 9.6 min (9 k-points) on 16 vCPUs (Intel Xeon), summing to 20 min.", "UppASD, classical Heisenberg Monte Carlo temperature scan with the model's ground state (1 spin and 3 couplings per cell, supercells of some thousands of spins): 43 s on 16 vCPUs (Intel Xeon).", "Together these used 7.2 vCPU-hours."]}}